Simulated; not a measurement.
{"formula": "CeB6", "space_group": "Pm-3m", "property": "the elastic constants, and the bulk, shear and Young's moduli", "method": {"name": "small strains, starting from the crystal as relaxed in r²SCAN", "program": "our DFT code", "run_in": "r²SCAN", "as_run": ["Our DFT code strained the relaxed crystal, in r²SCAN."], "in_general": "The cell is strained slightly along each independent direction, its atoms are relaxed, and the elastic constants are read from the stresses, in the ground state's own method and magnetic order. The moduli are Hill's means for a dense polycrystal at 0 K. They say how a perfect crystal gives at first, and nothing of when it yields or breaks. Our DFT code, VASP or ABINIT gives the forces and stresses, and our own scripts fit the constants to them. Outside our DFT code they also relax the atoms, and they correct VASP's stress for its cutoff."}, "notes": ["Our DFT code strained the relaxed crystal, in r²SCAN."], "values": {"bulk_modulus_in_GPa": null, "shear_modulus_in_GPa": null, "Young's_modulus_in_GPa": null}, "structure": {"cell": {"a": 4.127}, "sites": [["Ce", "1a", 0, 0, 0], ["B", "6f", 0.1993, 0.5, 0.5]], "relaxed_in": "r²SCAN", "starting_structure": "a measured one from the Crystallography Open Database"}, "notes_on_the_results": {"notes": ["Stiffness: no result. A strained cell's electrons did not reach self-consistency."]}, "run_times": {"this_calculation": ["Our DFT code, r²SCAN relaxation in a fixed cell for the elastic constants, with its SCF unconverged, 4 runs (14 atoms, 2,304 k-points, spin-polarised): 5.0 to 26 min each on 16 vCPUs, summing to 54 min."]}}